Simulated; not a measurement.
{"material": "amorphous Zr₀.₆Hf₀.₄O₂ on monolayer MoS₂", "family": "amorphous insulators on monolayer channels", "design": {"channel": "MoS2", "host": "Zr", "guest": "Hf", "share": 0.4, "nitrogen": 0}, "what": "one periodic stack of amorphous Zr₀.₆Hf₀.₄O₂ and monolayer MoS₂, with two interfaces", "formula": "Hf14Mo12Zr21H8O74S24", "method": "A stack is periodic, with one perfect trigonal prismatic sheet of 12 formula units between the two faces of a film of the insulator. The film was melted and quenched alone by the learned potential PET-MAD, with every mass set to 25 u, and four hydrogens on each face, which extra anions balance (two H₂O in an oxide). Restraints kept it within 21 Å, the anions apart, and each hydrogen on an anion near its face. That potential, with D3's dispersion, laid the sheet on the film and set the stack's height. Then r²SCAN+rVV10 relaxed its atoms for up to about eight steps at Γ, and r²SCAN at one other k-point lined up the sheet and the film's middle by the potentials at their atoms. The insulator's edges are medians over 6 cells of the glass alone, which PET-MAD quenched and r²SCAN relaxed. They are from PBE0 with 1/ε∞ of exact exchange, in one snapshot of PET-MAD's zero-point and 300 K vibrations. The sheet is cut from the 2H crystal, as r²SCAN+rVV10 relaxes that. Its edges are the free sheet's in HSE06, each moved as spin–orbit coupling moves r²SCAN's. The code is our DFT code, but for the crystal, the spin–orbit shifts and the glass's ε∞, which are VASP's.", "check_against_measurements": {"summary": "This method failed its check, against 20 barriers for holes by photoemission on MoS₂ and WS₂ of one or more layers. A change of insulator was 1.31 eV off (root mean square), where 0.5 was allowed and predicting no change gives 1.28. The values were 1.0 eV off, and the worst, one each of TiO₂ and ZnO, 2.5 eV. Three changes of channel on silica were 0.95 eV off, against 0.57. Six conduction edges by internal photoemission were from 0.4 eV too low to 1.4 eV too high. These figures are from before hydrogen was tethered to the anions in the melt. The channel's gap, which the barrier for electrons subtracts, is unchecked, as are the density, the permittivity and the bonds.", "properties": {}}, "caveats": ["The barriers rest on the dipoles of the film's faces, which the potential and the assumed amount of hydrogen set, and the standard errors leave that out. The potential feels no long-range field, and nothing keeps a film unpolarised. So a stack's barriers are for the film's middle, between faces whose own can differ by 2 eV. An insulator that is grown on a sheet may meet it quite differently, and its screening of the sheet's gap isn't included.", "A stack has a gap if r²SCAN gives it over 0.3 eV at its one k-point. The others are averaged in, and the mean is unsound if they are the majority.", "By our own rule, a cell is partly crystallised if its cations' strongest Bragg peak is over half a perfect crystal's. Glassy ones have 0.15 to 0.4 of it, and some lie between.", "The hybrid's gaps of these glasses can miss those of real films by about 2 eV either way. Silica's is 9.9 eV against a measured 8.9 (Afanas'ev and Stesmans, 2000).", "The quick quench leaves defects in some films, such as molecules of water, or silicon with under four anions."], "against_photoemission": "This very pair wasn't compared. In the check's ZrO₂ on monolayer MoS₂, the barrier for holes is 1.51 eV below one group's measured value. In the check's ZrO₂ on multilayer MoS₂, the barrier for holes is 0.23 eV above one group's measured value. Those two groups' measurements conflict by about 1.7 eV, once the calculated change with thickness is allowed for. This design may miss by another amount.", "this_stack": {"electron_barrier_ev": 2.391, "hole_barrier_ev": 1.153, "r2scan_gap_at_one_k_point_ev": 1.802}, "mean_of_all_stacks": {"electron_barrier_ev": 2.034, "hole_barrier_ev": 1.511, "percent_with_a_gap": 100.0}, "partly_crystallised": false, "strongest_bragg_peak_of_the_cations": 0.391, "closest_pair_across_without_hydrogen": {"atoms": "S–O", "angstrom": 3.06}, "hydrogens_on_no_anion": 0, "oxygens_with_two_or_more_hydrogens": 2, "quench_ps": 14.1, "structure_from_learned_potential": {"lattice_angstrom": [[11.0, 0.0, 0.0], [-5.5, 9.526, 0.0], [0.0, 0.0, 23.24]], "sites_fractional": [["Mo", 0.1875, 0.6749, 0.0631], ["S", 0.8554, 0.3412, 0.9967], ["S", 0.8544, 0.3413, 0.1306], ["Mo", 0.3555, 0.008, 0.0635], ["S", 0.021, 0.6742, 0.9964], ["S", 0.0212, 0.6745, 0.1305], ["Mo", 0.1883, 0.1742, 0.064], ["S", 0.8566, 0.8421, 0.9958], ["S", 0.8546, 0.8403, 0.1301], ["Mo", 0.3542, 0.5073, 0.0627], ["S", 0.0213, 0.1748, 0.9974], ["S", 0.0209, 0.1738, 0.1306], ["Mo", 0.5218, 0.8433, 0.0621], ["S", 0.1868, 0.5073, 0.9965], ["S", 0.1876, 0.5082, 0.1297], ["Mo", 0.5226, 0.3415, 0.0634], ["S", 0.1885, 0.0072, 0.9972], ["S", 0.1881, 0.0071, 0.1304], ["Mo", 0.6917, 0.6748, 0.062], ["S", 0.3554, 0.3407, 0.9967], ["S", 0.3561, 0.3425, 0.1303], ["Mo", 0.8547, 0.0067, 0.0635], ["S", 0.5219, 0.6747, 0.9956], ["S", 0.5259, 0.6774, 0.1265], ["Mo", 0.6888, 0.1749, 0.0635], ["S", 0.3536, 0.8416, 0.996], ["S", 0.3552, 0.8414, 0.1299], ["Mo", 0.8551, 0.5076, 0.0634], ["S", 0.5221, 0.1748, 0.9967], ["S", 0.5222, 0.1752, 0.1304], ["Mo", 0.0207, 0.8401, 0.0634], ["S", 0.6893, 0.5067, 0.9959], ["S", 0.689, 0.5087, 0.13], ["Mo", 0.0205, 0.3407, 0.0638], ["S", 0.6897, 0.0095, 0.996], ["S", 0.6878, 0.0077, 0.13], ["O", 0.7031, 0.1239, 0.3523], ["O", 0.0319, 0.7835, 0.6258], ["Zr", 0.3853, 0.6896, 0.59], ["O", 0.0308, 0.3947, 0.5101], ["Zr", 0.0695, 0.9396, 0.334], ["Hf", 0.1601, 0.8156, 0.5588], ["O", 0.3176, 0.7782, 0.3558], ["O", 0.0171, 0.4558, 0.6827], ["Zr", 0.7626, 0.038, 0.6032], ["O", 0.7031, 0.0023, 0.687], ["Zr", 0.5776, 0.7399, 0.4695], ["Zr", 0.7434, 0.3375, 0.3493], ["Zr", 0.0224, 0.0508, 0.8082], ["O", 0.1739, 0.1606, 0.8814], ["Hf", 0.0644, 0.4142, 0.6003], ["Zr", 0.9224, 0.4901, 0.4838], ["O", 0.0678, 0.9559, 0.4295], ["O", 0.5277, 0.0272, 0.4364], ["O", 0.6322, 0.7243, 0.3096], ["O", 0.9335, 0.9466, 0.2803], ["Zr", 0.3123, 0.1723, 0.7283], ["Zr", 0.627, 0.4708, 0.7107], ["O", 0.5516, 0.8935, 0.3035], ["Zr", 0.6852, 0.3539, 0.592], ["Hf", 0.7743, 0.9492, 0.3247], ["O", 0.1371, 0.2073, 0.7469], ["O", 0.3776, 0.8973, 0.5942], ["Zr", 0.6662, 0.1767, 0.7139], ["O", 0.1721, 0.6461, 0.5909], ["O", 0.8417, 0.25, 0.7551], ["O", 0.8585, 0.8054, 0.3677], ["O", 0.1061, 0.9859, 0.5555], ["O", 0.8346, 0.8936, 0.6287], ["O", 0.6503, 0.1537, 0.616], ["O", 0.7498, 0.384, 0.6795], ["Zr", 0.5394, 0.4041, 0.4747], ["O", 0.6094, 0.663, 0.7349], ["O", 0.2024, 0.0195, 0.785], ["O", 0.2953, 0.9655, 0.4985], ["Hf", 0.0611, 0.9852, 0.6406], ["O", 0.7291, 0.481, 0.5157], ["Hf", 0.8894, 0.7568, 0.4485], ["O", 0.0678, 0.7625, 0.3166], ["Hf", 0.2321, 0.5063, 0.4687], ["Hf", 0.3856, 0.5668, 0.7187], ["O", 0.2326, 0.5149, 0.775], ["O", 0.4889, 0.586, 0.6302], ["O", 0.6735, 0.8918, 0.4112], ["O", 0.2116, 0.5176, 0.3213], ["O", 0.5192, 0.3566, 0.6303], ["Hf", 0.3469, 0.3702, 0.6054], ["O", 0.1237, 0.5924, 0.4375], ["O", 0.2951, 0.0234, 0.342], ["Zr", 0.5023, 0.0352, 0.5238], ["Hf", 0.0978, 0.6174, 0.3531], ["O", 0.0993, 0.6784, 0.8412], ["Zr", 0.763, 0.1112, 0.4334], ["O", 0.9696, 0.921, 0.7241], ["O", 0.5378, 0.2672, 0.7436], ["O", 0.3283, 0.2829, 0.5271], ["Hf", 0.4728, 0.9955, 0.3504], ["Hf", 0.9487, 0.593, 0.6722], ["O", 0.955, 0.4036, 0.3413], ["Zr", 0.6911, 0.6939, 0.5851], ["Zr", 0.7613, 0.8699, 0.7246], ["O", 0.0072, 0.708, 0.5042], ["O", 0.8917, 0.5868, 0.4067], ["O", 0.2271, 0.4361, 0.6615], ["O", 0.902, 0.4615, 0.5832], ["O", 0.8567, 0.6157, 0.744], ["O", 0.4736, 0.0052, 0.7351], ["O", 0.9195, 0.108, 0.3876], ["O", 0.7071, 0.0635, 0.5191], ["Zr", 0.0367, 0.778, 0.7904], ["O", 0.1892, 0.1921, 0.3217], ["O", 0.7858, 0.7992, 0.5107], ["O", 0.5996, 0.3909, 0.3895], ["O", 0.9056, 0.157, 0.279], ["O", 0.5997, 0.8235, 0.5729], ["O", 0.6643, 0.6209, 0.4315], ["O", 0.2113, 0.192, 0.6438], ["Hf", 0.326, 0.8743, 0.6872], ["O", 0.3906, 0.611, 0.2388], ["O", 0.3909, 0.7242, 0.5021], ["O", 0.0089, 0.2392, 0.8319], ["O", 0.2533, 0.008, 0.6702], ["O", 0.263, 0.4784, 0.5566], ["Zr", 0.6957, 0.5945, 0.3432], ["O", 0.1356, 0.7378, 0.7196], ["O", 0.542, 0.2293, 0.5247], ["Zr", 0.4233, 0.6774, 0.3303], ["O", 0.5393, 0.1956, 0.3137], ["O", 0.3674, 0.2272, 0.4285], ["O", 0.7644, 0.4922, 0.2972], ["O", 0.3982, 0.7378, 0.6788], ["Hf", 0.3917, 0.2406, 0.3441], ["O", 0.4137, 0.3986, 0.7252], ["O", 0.7894, 0.3095, 0.4388], ["O", 0.531, 0.5583, 0.5249], ["O", 0.8131, 0.9731, 0.7944], ["O", 0.967, 0.8637, 0.8444], ["O", 0.4184, 0.6032, 0.4132], ["O", 0.4691, 0.4485, 0.3106], ["O", 0.9536, 0.2008, 0.6092], ["O", 0.1662, 0.3408, 0.4196], ["Hf", 0.2186, 0.0917, 0.484], ["Zr", 0.0744, 0.2906, 0.3422], ["Zr", 0.0607, 0.344, 0.7469], ["O", 0.7565, 0.5887, 0.6356], ["H", 0.4586, 0.6593, 0.2079], ["H", 0.9464, 0.1235, 0.2506], ["H", 0.2978, 0.5647, 0.2218], ["H", 0.4499, 0.4641, 0.2716], ["H", 0.1456, 0.2168, 0.9037], ["H", 0.1936, 0.1053, 0.9085], ["H", 0.9106, 0.2105, 0.8352], ["H", 0.1502, 0.633, 0.8284]]}, "structure_after_r2scan": {"lattice_angstrom": [[11.0, 0.0, 0.0], [-5.5, 9.526, 0.0], [0.0, 0.0, 23.24]], "sites_fractional": [["Mo", 0.2231, 0.7237, 0.0613], ["S", 0.8897, 0.3892, 0.9943], ["S", 0.89, 0.3896, 0.1291], ["Mo", 0.391, 0.0563, 0.0621], ["S", 0.0562, 0.7231, 0.9941], ["S", 0.0566, 0.7228, 0.129], ["Mo", 0.2235, 0.223, 0.0621], ["S", 0.8908, 0.8899, 0.994], ["S", 0.8897, 0.8887, 0.1291], ["Mo", 0.3899, 0.556, 0.0612], ["S", 0.0563, 0.2225, 0.9949], ["S", 0.0562, 0.2224, 0.1291], ["Mo", 0.5568, 0.8904, 0.0612], ["S", 0.2226, 0.5561, 0.9941], ["S", 0.2219, 0.556, 0.1277], ["Mo", 0.5572, 0.3897, 0.0617], ["S", 0.224, 0.0557, 0.9955], ["S", 0.2233, 0.056, 0.1292], ["Mo", 0.7248, 0.723, 0.061], ["S", 0.3901, 0.3891, 0.9944], ["S", 0.3905, 0.3899, 0.1289], ["Mo", 0.8896, 0.0552, 0.0618], ["S", 0.5571, 0.7231, 0.994], ["S", 0.5588, 0.7243, 0.1272], ["Mo", 0.7237, 0.223, 0.0619], ["S", 0.39, 0.8903, 0.9942], ["S", 0.3903, 0.8892, 0.129], ["Mo", 0.8904, 0.5561, 0.0616], ["S", 0.5571, 0.2228, 0.9947], ["S", 0.5574, 0.2234, 0.1293], ["Mo", 0.056, 0.8889, 0.0618], ["S", 0.7239, 0.5557, 0.9941], ["S", 0.7241, 0.5566, 0.1288], ["Mo", 0.0556, 0.3889, 0.0615], ["S", 0.724, 0.0567, 0.9943], ["S", 0.7231, 0.0557, 0.1291], ["O", 0.6907, 0.1014, 0.3525], ["O", 0.0174, 0.7703, 0.6262], ["Zr", 0.372, 0.6757, 0.5908], ["O", 0.0189, 0.3792, 0.5118], ["Zr", 0.0565, 0.9194, 0.3344], ["Hf", 0.1458, 0.8013, 0.5595], ["O", 0.3055, 0.7579, 0.3567], ["O", 0.005, 0.4428, 0.6838], ["Zr", 0.7482, 0.0239, 0.6043], ["O", 0.6907, 0.9879, 0.6887], ["Zr", 0.564, 0.7201, 0.4706], ["Zr", 0.7311, 0.3171, 0.3494], ["Zr", 0.0137, 0.0395, 0.8085], ["O", 0.1846, 0.1723, 0.8741], ["Hf", 0.0516, 0.3992, 0.6018], ["Zr", 0.909, 0.4725, 0.4846], ["O", 0.0565, 0.9352, 0.4295], ["O", 0.5134, 0.0098, 0.4363], ["O", 0.6202, 0.7048, 0.3112], ["O", 0.9194, 0.9262, 0.2807], ["Zr", 0.3026, 0.1594, 0.7276], ["Zr", 0.6161, 0.4581, 0.712], ["O", 0.5388, 0.8728, 0.3035], ["Zr", 0.6729, 0.3402, 0.5931], ["Hf", 0.76, 0.9302, 0.3261], ["O", 0.1282, 0.1949, 0.747], ["O", 0.3649, 0.8824, 0.5941], ["Zr", 0.6552, 0.1644, 0.715], ["O", 0.1584, 0.6325, 0.5925], ["O", 0.8316, 0.236, 0.7555], ["O", 0.8457, 0.7871, 0.3686], ["O", 0.0894, 0.9714, 0.5555], ["O", 0.8204, 0.879, 0.6302], ["O", 0.6407, 0.1413, 0.6187], ["O", 0.7384, 0.3713, 0.6809], ["Zr", 0.5262, 0.3861, 0.4751], ["O", 0.5975, 0.6509, 0.7362], ["O", 0.1921, 0.0054, 0.7841], ["O", 0.2807, 0.9528, 0.4999], ["Hf", 0.0479, 0.9729, 0.6405], ["O", 0.7173, 0.4629, 0.5154], ["Hf", 0.8767, 0.7388, 0.4493], ["O", 0.0551, 0.7424, 0.3168], ["Hf", 0.2179, 0.4872, 0.4699], ["Hf", 0.3747, 0.5538, 0.7194], ["O", 0.2214, 0.5014, 0.7759], ["O", 0.4757, 0.5722, 0.6316], ["O", 0.6585, 0.8719, 0.4123], ["O", 0.202, 0.4989, 0.3203], ["O", 0.5055, 0.34, 0.6312], ["Hf", 0.3363, 0.3571, 0.6055], ["O", 0.1093, 0.571, 0.4371], ["O", 0.2832, 0.0044, 0.3409], ["Zr", 0.4875, 0.0187, 0.5229], ["Hf", 0.087, 0.5982, 0.3528], ["O", 0.0924, 0.6701, 0.8418], ["Zr", 0.7498, 0.0922, 0.4344], ["O", 0.9583, 0.9086, 0.7254], ["O", 0.527, 0.2553, 0.7449], ["O", 0.317, 0.2694, 0.5269], ["Hf", 0.4596, 0.975, 0.3503], ["Hf", 0.937, 0.5803, 0.6727], ["O", 0.9439, 0.3842, 0.3415], ["Zr", 0.6784, 0.6806, 0.5868], ["Zr", 0.75, 0.8573, 0.7262], ["O", 0.9954, 0.6906, 0.5049], ["O", 0.8779, 0.5694, 0.4073], ["O", 0.2139, 0.4207, 0.6632], ["O", 0.8894, 0.4456, 0.5843], ["O", 0.8461, 0.6049, 0.7449], ["O", 0.4591, 0.9936, 0.7342], ["O", 0.9065, 0.0886, 0.3892], ["O", 0.6939, 0.0486, 0.5201], ["Zr", 0.0275, 0.768, 0.7906], ["O", 0.1772, 0.1735, 0.3228], ["O", 0.7729, 0.7805, 0.5118], ["O", 0.5882, 0.3711, 0.3902], ["O", 0.8961, 0.1382, 0.2797], ["O", 0.5867, 0.809, 0.5733], ["O", 0.651, 0.6019, 0.4323], ["O", 0.1999, 0.1789, 0.6437], ["Hf", 0.3134, 0.8614, 0.6864], ["O", 0.3956, 0.5958, 0.2386], ["O", 0.3765, 0.705, 0.5022], ["O", 0.0002, 0.2281, 0.8328], ["O", 0.2391, 0.9935, 0.6694], ["O", 0.2496, 0.4633, 0.5584], ["Zr", 0.6859, 0.5755, 0.3442], ["O", 0.1234, 0.7257, 0.7197], ["O", 0.5307, 0.2136, 0.5259], ["Zr", 0.4119, 0.6571, 0.3319], ["O", 0.5283, 0.1762, 0.3143], ["O", 0.3552, 0.2069, 0.4289], ["O", 0.7529, 0.472, 0.2977], ["O", 0.3833, 0.7228, 0.6796], ["Hf", 0.3797, 0.2207, 0.3445], ["O", 0.4027, 0.3858, 0.7254], ["O", 0.7797, 0.2915, 0.4386], ["O", 0.5188, 0.5409, 0.527], ["O", 0.8041, 0.9609, 0.7962], ["O", 0.9637, 0.8563, 0.8466], ["O", 0.4046, 0.5818, 0.4145], ["O", 0.4596, 0.428, 0.3107], ["O", 0.9416, 0.1847, 0.6104], ["O", 0.1528, 0.3213, 0.421], ["Hf", 0.2023, 0.0772, 0.4841], ["Zr", 0.0623, 0.2717, 0.3429], ["Zr", 0.0512, 0.3313, 0.7467], ["O", 0.743, 0.573, 0.636], ["H", 0.4721, 0.6598, 0.2136], ["H", 0.939, 0.0981, 0.2553], ["H", 0.3077, 0.5636, 0.2182], ["H", 0.4387, 0.4474, 0.2726], ["H", 0.1598, 0.2353, 0.8932], ["H", 0.2169, 0.1304, 0.9025], ["H", 0.9022, 0.201, 0.8362], ["H", 0.1397, 0.6212, 0.8285]]}, "definitions": "The barrier for holes is the channel's valence edge less the insulator's, and that for electrons is the insulator's conduction edge less the channel's. By our own rule, the glass's valence edge passes over one filled level for every 20 anions, which in oxides usually puts it 0.2 to 0.7 eV under the highest, and with nitrogen can put it further. Its conduction edge passes over up to as many empty levels that are spread over fewer than ten atoms.", "run_times": ["r²SCAN and HSE06 on the channel in our DFT code, 2 runs (3 to 12 atoms): 8 to 30 s each on 16 vCPUs (AMD EPYC, Intel Xeon).", "melt, quench and vibrations of the glass with PET-MAD, 6 runs (99 atoms): 1,718 to 1,877 s each on 4 vCPUs (AMD EPYC).", "r²SCAN relaxation of the glass in our DFT code, 6 runs (99 atoms): 141 to 843 s each on 16 vCPUs (AMD EPYC, Intel Xeon).", "levels of the glass in our DFT code, once with HSE06 and twice with dielectric-dependent PBE0, 6 runs (99 atoms): 269 to 452 s each on 16 vCPUs (AMD EPYC).", "melt and quench of the film with PET-MAD, 16 runs (117 atoms): 1,356 to 2,166 s each on 4 vCPUs (AMD EPYC).", "relaxation of the sheet on the film with PET-MAD and D3, 16 runs (153 atoms): 486 to 615 s each on 4 vCPUs (AMD EPYC).", "r²SCAN+rVV10 relaxation of the stack in our DFT code, 16 runs (153 atoms): 66 to 171 s each on 16 vCPUs (AMD EPYC, Intel Xeon)."]}